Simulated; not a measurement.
{"capacitor": "A film of wurtzite Al₀.₆₇Sc₀.₃₃N (0001), 8 cation planes thick, at the polar bulk's lattice, between Pt(111) electrodes, with 1/3 N added for each outermost cation at the top face", "model": "It's a periodic stack at 0 K, which starts as one domain with abrupt, coherent interfaces, though the search may move their outermost anions. One slab of the electrode joins the film's top to the next image's bottom, which shorts the capacitor. The cell's area is 27.6 Å², each plane has 3 of the film's cations, and the electrodes are strained onto it. The alloy is one ordered arrangement, with the same composition in every layer, and its rarer cations in zigzag chains of neighbours across the film, so its gap can differ from a random alloy's. Unless a change is named, the film starts stoichiometric, in whole bilayers. Polarisation is counted from the flat, layered form's, so it points to the metal-polar face.", "method": "Plane-wave PAW DFT in VASP 6.6.1 at 520 eV, with 6 irreducible k-points, Gaussian smearing of 0.15 eV and no spin. For each face the learned potential PET-MAD proposed structures, from a basin-hopping search of the registry and the outermost atoms' places, at one orientation of the electrode. Where it found several low ones, they were ranked by three DFT steps each, in a film of 6 cation planes whose middle was held as in the bulk. The whole stack's atoms and its third cell vector were then relaxed in r²SCAN+rVV10, with PET-MAD proposing the steps. Every other method is a single point on that structure. A barrier is the distance from the Fermi level to the film's band edge, extrapolated to its outermost cations along the straight line of the electrostatic potential at its middle's atoms, whose slope is the field. In a polar (001) fluorite that line is fitted with a tail from each face, which falls to 31% a plane, so its field is the one that the middle would have without the faces' distortions. r²SCAN+rVV10's edges are those of a crystal that repeats the film's middle, on a Γ-centred mesh and without spin–orbit coupling. Each other method's edges are those, moved by its difference from r²SCAN+rVV10 in the bulk. r²SCAN+rVV10, PBEsol, LDA and RPBE, whose gaps are too small, are each self-consistent in the whole stack, as is TASK, whose gap is wider. The values with HSE06's edges keep r²SCAN+rVV10's potential and Fermi level in the stack. The polarisation is the Berry phase of the crystal that repeats the middle, and the displacement field adds the electrons' response to the film's field, by PBEsol's optical permittivity. A layer's offset is null where it lacks a fifth or more of the bulk's anions. A contact is a pair within 1.2 times the sum of its covalent radii, and isn't a bond where anions lie between two metals.", "known_errors": "These ideal interfaces miss our marks against measured ones, which are rough, oxidised and full of defects. Our 52 barriers with HSE06's edges are a mean of 0.6 eV (28%) off, counting three that we couldn't calculate as wholly wrong, and their changes between electrodes 0.47 eV (94%), with 71% of signs right. In GaN the Fermi level always came out too near the valence band, by up to 1.2 eV. In our own tests, HSE06 in the whole stack differed from its edges alone by a mean of 0.15 eV, and by up to 0.7 (25%). An electrode twice as thick moved two stacks' barriers by up to 0.07 eV (3%), and Quantum ESPRESSO matched VASP's PBEsol barriers to a mean of 0.01 eV (under 1%). The barriers' changes on switching also miss our mark. Eight are a mean of 0.7 eV (130%) from measured ones, which is worse than guessing no change. SrRuO₃'s screening length on BaTiO₃ is 2.1 and 3.4 times two measured ones. An electrode twice as thick moved two stacks' changes by 0.05 eV (14 and 10%). The four built-in voltages that we checked against measurements were a mean of 1.3 V (about 190%) off, and two had the wrong sign. These energies have no measured values to be checked against. Faces of nearly the same energy can have very different barriers, and the search can miss a lower one. Between HfO₂, Hf₀.₅Zr₀.₅O₂ and ZrO₂ on one electrode, beyond the usual shift between those films, 30% of the barriers differed by over 0.25 eV (14% of their mean), and the worst by 2.5 eV, which can reverse the change on switching. So such a difference may come from the face that was found, and not from the film or electrode.", "the_film's_bulk": {"lattice": "stress-free", "atoms_in_its_cell": 12, "that_cell's_r²SCAN+rVV10_edges_A": [5.636, 5.657, 4.96], "angles_deg": [90.0, 90.0, 119.9], "gaps_eV": {"r²SCAN+rVV10": 3.28, "PBEsol": 2.8, "LDA": 2.75, "RPBE": 2.94, "TASK": 3.93, "HSE06": 4.2}, "the_polar_phase's_r²SCAN+rVV10_polarisation_across_the_film_uC_per_cm2": 106.3, "its_PBEsol_optical_permittivity": 5.7}, "the_electrodes": {"crystal": "fcc Pt", "face": "Pt(111)", "r²SCAN+rVV10_bulk_a_b_c_A": [3.935, 3.935, 3.935], "principal_strains_to_fit_the_film_percent": [1.8, 1.3], "atomic_planes": 5, "atoms_in_its_first_plane": {"Pt": 4}}, "on_switching": {"about": "Each polarity has its own lowest interfaces, so these include any change in their bonding or registry, which a real electrode may not follow. The effective screening length is ε₀ times the barrier's change over the displacement field's, and is negative where that bonding outweighs the imperfect screening.", "the_bottom_electrode": {"electron_barrier_with_the_polarisation_pointing_away_less_towards_it_eV": {"the_methods_agree_in_sign": "yes", "PBEsol_on_a_finer_k-mesh": -0.3}}, "the_top_electrode": {"electron_barrier_with_the_polarisation_pointing_away_less_towards_it_eV": {"the_methods_agree_in_sign": "yes"}}, "built-in_voltage_as_the_top's_electron_barrier_less_the_bottom's_interpolated_to_no_displacement_field_V": {"the_methods_agree_in_sign": "yes"}, "mean_of_the_two_electron_barriers_upwards_less_downwards_eV": {"r²SCAN+rVV10": -0.2, "PBEsol": -0.17, "LDA": -0.17, "RPBE": -0.19, "TASK": -0.23, "the_methods_agree_in_sign": "yes"}, "energy_polarised_upwards_less_downwards_J_per_m2": {"r²SCAN+rVV10": -0.39, "PBEsol": -0.26, "LDA": -0.26, "RPBE": -0.26, "the_methods_agree_in_sign": "yes", "PBEsol_on_a_finer_k-mesh": -0.26, "r²SCAN+rVV10_with_spin": -0.37}, "r²SCAN+rVV10_voltage_on_the_top_electrode_that_would_make_both_equally_stable_to_first_order_V": 0.18}, "what_the_change_does": {"about": "These are against the same capacitor with no change. The changed face was searched afresh, so they include any change in its reconstruction or registry, which can outweigh a small change's own effect. The N comes from N₂ at 0 K, with no zero-point energy or correction of the molecule's binding.", "without_the_change": "It stays polar, with 102% of the bulk's polarisation across its middle.", "polarised_upwards": {"outcome": "It stays polar, with 101% of the bulk's polarisation across its middle.", "shift_of_the_top's_electron_barrier_eV": {"the_methods_agree_in_sign": "too close to tell"}, "energy_of_the_change_eV_for_each_atom_added": {"r²SCAN+rVV10": 0.13, "PBEsol": 0.17, "LDA": -0.18, "RPBE": 0.76, "the_methods_agree_in_sign": "no", "PBEsol_on_a_finer_k-mesh": 0.18, "r²SCAN+rVV10_with_spin": 0.14}}, "polarised_downwards": {"outcome": "It stays polar, with 100% of the bulk's polarisation across its middle.", "shift_of_the_top's_electron_barrier_eV": {"r²SCAN+rVV10": 0.4, "PBEsol": 0.35, "LDA": 0.35, "RPBE": 0.36, "TASK": 0.43, "the_methods_agree_in_sign": "yes"}, "energy_of_the_change_eV_for_each_atom_added": {"r²SCAN+rVV10": 0.8, "PBEsol": 0.62, "LDA": 0.26, "RPBE": 1.21, "the_methods_agree_in_sign": "yes", "PBEsol_on_a_finer_k-mesh": 0.63, "r²SCAN+rVV10_with_spin": 0.77}}}, "polarised_upwards": {"outcome": "It stays polar, with 101% of the bulk's polarisation across its middle.", "between_the_outermost_cation_planes_A": 17.44, "barriers_at_the_bottom_and_top_eV": {"HSE06's edges on r²SCAN+rVV10's line-up": {"for_electrons": [2.16, 2.52], "for_holes": [2.06, 1.7]}, "r²SCAN+rVV10": {"for_electrons": [1.82, 2.18], "for_holes": [1.49, 1.13]}, "PBEsol": {"for_electrons": [1.5, 1.85], "for_holes": [1.32, 0.97]}, "LDA": {"for_electrons": [1.47, 1.8], "for_holes": [1.3, 0.97]}, "RPBE": {"for_electrons": [1.61, 1.94], "for_holes": [1.36, 1.02]}, "TASK": {"for_electrons": [2.3, 2.66], "for_holes": [1.64, 1.29]}, "PBEsol_on_a_finer_k-mesh": {"for_electrons": [1.49, 1.85], "for_holes": [1.32, 0.97]}}, "r²SCAN+rVV10_in_the_middle": {"upward_polarisation_of_its_structure_at_no_field_uC_per_cm2": 107.3, "upward_displacement_field_uC_per_cm2": 108.3, "strain_across_the_film_percent": 0.1}, "r²SCAN+rVV10_cation_planes_from_the_bottom": {"height_A": [0.0, 2.51, 5.0, 7.48, 9.97, 12.45, 14.91, 17.44], "cations'_offset_above_their_layer's_anions_A": [0.44, 0.52, 0.51, 0.51, 0.51, 0.5, 0.5, 0.55], "that_offset_in_the_bulk_A": [0.5, 0.5, 0.5, 0.5, 0.5, 0.5, 0.5, 0.5], "states_at_the_Fermi_level_per_eV_and_cation": [0.021, 0.0031, 0.00037, 8.3e-05, 9.7e-05, 0.00034, 0.0026, 0.016], "cations'_mean_Bader_charge_e": [2.23, 2.23, 2.23, 2.23, 2.23, 2.23, 2.23, 2.2]}, "r²SCAN+rVV10_interfaces": {"bottom": {"outermost_cations_to_the_electrode's_first_plane_A": 2.58, "that_plane's_buckling_A": 0.38, "outermost_non-metals'_heights_beyond_those_cations_A": {"N": [0.33, 0.5, 0.5]}, "contacts_from_the_film_to_the_electrode": [{"pair": "N–Pt", "per_nm2": 10.9, "shortest_and_mean_A": [2.09, 2.12]}, {"pair": "Sc–Pt", "per_nm2": 14.5, "shortest_and_mean_A": [2.66, 3.32]}, {"pair": "Al–Pt", "per_nm2": 21.7, "shortest_and_mean_A": [3.03, 3.05]}], "Bader_charge_of_the_electrode's_nearer_half_e_per_nm2": 0.62, "outermost_non-metals'_mean_Bader_charges_e": {"N": -1.82}, "search": "PET-MAD relaxed 192 structures, and DFT tried 4. In J/m² over the chosen one they had 0.00, 0.01, 0.24, 0.23 in r²SCAN+rVV10, roughly, and 0.00, 0.07, 0.19, 0.21 on PET-MAD."}, "top": {"outermost_cations_to_the_electrode's_first_plane_A": 2.71, "that_plane's_buckling_A": 0.13, "outermost_non-metals'_heights_beyond_those_cations_A": {"N": [-0.56, -0.56, -0.53, 1.72]}, "contacts_from_the_film_to_the_electrode": [{"pair": "N–Pt", "per_nm2": 10.9, "shortest_and_mean_A": [1.98, 1.98]}, {"pair": "Al–Pt", "per_nm2": 3.6, "shortest_and_mean_A": [2.61, 2.61]}, {"pair": "Sc–Pt", "per_nm2": 10.9, "shortest_and_mean_A": [2.99, 3.02]}], "Bader_charge_of_the_electrode's_nearer_half_e_per_nm2": -1.57, "outermost_non-metals'_mean_Bader_charges_e": {"N": -1.9}, "search": "PET-MAD relaxed 192 structures, and DFT tried 3. In J/m² over the chosen one they had 0.00, 0.17, 0.38 in r²SCAN+rVV10, roughly, and 0.00, 0.08, 0.23 on PET-MAD."}}, "r²SCAN+rVV10_structure": {"formula": "N25Sc8Al16Pt20", "cell_A": [[5.636, 0.0, 0.0], [-2.818, 4.905, 0.0], [-0.918, 0.01, 31.789]], "atoms_x_y_z_A": "Pt 4.14 0.81 -4.87; Pt 1.41 0.89 -4.86; Pt 2.85 3.24 -4.84; Pt -0.01 3.30 -4.81; Pt 5.61 0.03 -2.83; Pt 4.28 2.34 -2.52; Pt 1.48 2.60 -2.51; Pt -0.19 4.90 -2.45; N -1.06 1.86 -0.50; N 1.75 3.07 -0.50; N 2.11 0.01 -0.33; Sc 5.59 0.01 -0.16; Al 0.01 3.25 0.08; Al 2.83 1.68 0.08; N 0.08 3.14 1.96; N 2.90 1.79 1.96; N 5.49 0.02 2.07; Sc 1.93 0.02 2.47; Al -0.95 1.68 2.54; Al 1.87 3.25 2.54; N -1.02 1.79 4.42; N 1.80 3.15 4.42; N 2.02 0.02 4.62; Sc 5.57 0.02 4.96; Al 0.02 3.24 5.02; Al 2.83 1.70 5.02; N 0.09 3.14 6.91; N 2.91 1.80 6.91; N 5.50 0.02 7.11; Sc 1.95 0.02 7.43; Al -0.95 1.70 7.51; Al 1.87 3.24 7.51; N -1.03 1.80 9.38; N 1.79 3.14 9.39; N 2.02 0.02 9.60; Sc 5.56 0.02 9.92; Al 0.02 3.23 10.00; Al 2.84 1.71 10.00; N 0.10 3.12 11.87; N 2.93 1.81 11.87; N 5.48 0.02 12.09; Sc 1.96 0.02 12.34; Al 1.87 3.23 12.49; Al -0.95 1.71 12.51; N 1.79 3.12 14.36; N -1.03 1.81 14.41; N 2.06 0.01 14.45; Sc 2.80 4.90 14.79; Al 0.02 3.28 14.97; Al 2.81 1.67 14.97; N 0.07 3.19 16.87; N 2.85 1.75 16.87; N 2.71 4.89 16.90; Al -0.94 1.65 17.27; Al 1.88 3.28 17.45; Sc 1.89 0.01 17.59; N -0.96 1.67 19.16; Pt 1.86 3.29 20.06; Pt -0.99 3.38 20.15; Pt 3.23 0.79 20.18; Pt 0.52 0.84 20.19; Pt 1.87 0.02 22.44; Pt 3.27 2.47 22.47; Pt 0.47 2.49 22.47; Pt 4.69 0.01 22.48; Pt 0.47 4.10 24.70; Pt -2.35 4.11 24.71; Pt 1.88 1.65 24.71; Pt -0.94 1.67 24.73"}}, "polarised_downwards": {"outcome": "It stays polar, with 100% of the bulk's polarisation across its middle.", "between_the_outermost_cation_planes_A": 17.4, "barriers_at_the_bottom_and_top_eV": {"HSE06's edges on r²SCAN+rVV10's line-up": {"for_electrons": [2.47, 2.61], "for_holes": [1.73, 1.59]}, "r²SCAN+rVV10": {"for_electrons": [2.13, 2.27], "for_holes": [1.15, 1.02]}, "PBEsol": {"for_electrons": [1.8, 1.9], "for_holes": [1.0, 0.9]}, "LDA": {"for_electrons": [1.75, 1.87], "for_holes": [1.01, 0.88]}, "RPBE": {"for_electrons": [1.9, 2.02], "for_holes": [1.04, 0.93]}, "TASK": {"for_electrons": [2.64, 2.79], "for_holes": [1.29, 1.14]}, "PBEsol_on_a_finer_k-mesh": {"for_electrons": [1.79, 1.9], "for_holes": [1.01, 0.9]}, "r²SCAN+rVV10_with_spin": {"for_electrons": [2.13, 2.26], "for_holes": [1.16, 1.02]}}, "upward_field_in_the_film_MV_per_cm": {"r²SCAN+rVV10": 0.8, "PBEsol": 0.6, "LDA": 0.7, "RPBE": 0.7, "TASK": 0.9}, "r²SCAN+rVV10_in_the_middle": {"upward_polarisation_of_its_structure_at_no_field_uC_per_cm2": -105.8, "upward_displacement_field_uC_per_cm2": -105.4, "strain_across_the_film_percent": 0.0}, "r²SCAN+rVV10_cation_planes_from_the_bottom": {"height_A": [0.0, 2.53, 5.0, 7.48, 9.96, 12.44, 14.94, 17.4], "cations'_offset_above_their_layer's_anions_A": [-0.55, -0.5, -0.5, -0.5, -0.5, -0.5, -0.5, -0.4], "that_offset_in_the_bulk_A": [-0.5, -0.5, -0.5, -0.5, -0.5, -0.5, -0.5, -0.5], "states_at_the_Fermi_level_per_eV_and_cation": [0.017, 0.01, 0.00082, 0.00038, 0.00012, 0.00036, 0.004, 0.013], "cations'_mean_Bader_charge_e": [2.19, 2.23, 2.23, 2.23, 2.23, 2.23, 2.23, 2.22]}, "r²SCAN+rVV10_interfaces": {"bottom": {"outermost_cations_to_the_electrode's_first_plane_A": 2.41, "that_plane's_buckling_A": 0.1, "outermost_non-metals'_heights_beyond_those_cations_A": {"N": [-0.61, -0.6, -0.43]}, "contacts_from_the_film_to_the_electrode": [{"pair": "Al–Pt", "per_nm2": 7.2, "shortest_and_mean_A": [2.53, 2.53]}, {"pair": "Sc–Pt", "per_nm2": 14.5, "shortest_and_mean_A": [2.69, 3.14]}], "Bader_charge_of_the_electrode's_nearer_half_e_per_nm2": -5.17, "outermost_non-metals'_mean_Bader_charges_e": {"N": -2.17}, "search": "PET-MAD relaxed 192 structures, and DFT tried 4. In J/m² over the chosen one they had 0.00, 0.02, 0.01, 0.26 in r²SCAN+rVV10, roughly, and 0.00, 0.01, 0.03, 0.30 on PET-MAD."}, "top": {"outermost_cations_to_the_electrode's_first_plane_A": 2.92, "that_plane's_buckling_A": 0.19, "outermost_non-metals'_heights_beyond_those_cations_A": {"N": [0.0, 0.54, 0.67, 1.89]}, "contacts_from_the_film_to_the_electrode": [{"pair": "N–Pt", "per_nm2": 14.5, "shortest_and_mean_A": [2.0, 2.04]}, {"pair": "Sc–Pt", "per_nm2": 7.2, "shortest_and_mean_A": [2.96, 3.11]}], "bonds_between_non-metals": [{"pair": "N–N", "per_nm2": 3.6, "shortest_and_mean_A": [1.36, 1.36]}], "Bader_charge_of_the_electrode's_nearer_half_e_per_nm2": 1.32, "outermost_non-metals'_mean_Bader_charges_e": {"N": -1.42}, "search": "PET-MAD relaxed 192 structures, and DFT tried 3. In J/m² over the chosen one they had 0.00, 0.30, 0.22 in r²SCAN+rVV10, roughly, and 0.00, 0.25, 0.31 on PET-MAD."}}, "r²SCAN+rVV10_structure": {"formula": "N25Sc8Al16Pt20", "cell_A": [[5.636, 0.0, 0.0], [-2.818, 4.905, 0.0], [-0.126, -2.359, 31.792]], "atoms_x_y_z_A": "Pt 1.19 4.05 -6.96; Pt -1.62 4.06 -6.95; Pt -0.23 1.60 -6.94; Pt 2.60 1.61 -6.92; Pt -0.20 3.24 -4.73; Pt 4.03 0.79 -4.71; Pt 2.62 3.25 -4.71; Pt 1.18 0.80 -4.69; Pt -0.21 4.87 -2.47; Pt 4.02 2.43 -2.40; Pt 1.20 2.41 -2.39; Pt 2.61 4.86 -2.37; Al 3.73 3.22 -0.01; Al 0.91 1.67 0.00; Sc 0.84 4.89 0.01; N -2.70 4.89 0.43; N 2.69 1.76 0.60; N -0.13 3.12 0.61; Al 2.76 1.66 2.49; Al -0.06 3.22 2.49; Sc -2.81 4.89 2.60; N 0.74 4.90 2.92; N 3.80 3.11 3.08; N 0.98 1.77 3.08; Al 3.72 3.21 4.96; Al 0.91 1.67 4.96; Sc 0.82 4.90 5.08; N -2.71 4.90 5.37; N 2.68 1.78 5.56; N -0.14 3.11 5.56; Al 2.76 1.68 7.44; Al -0.06 3.21 7.44; Sc -2.79 4.90 7.55; N 0.75 4.90 7.83; N 3.80 3.11 8.05; N 0.99 1.78 8.05; Al 3.73 3.21 9.93; Al 0.91 1.68 9.93; Sc 0.82 4.90 10.01; N -2.72 4.90 10.32; N 2.69 1.77 10.53; N -0.13 3.12 10.53; Al 2.77 1.66 12.41; Al -0.05 3.23 12.41; Sc -2.81 4.90 12.48; N 0.76 4.90 12.84; N 3.80 3.13 12.98; N 0.98 1.77 13.00; Al 3.73 3.23 14.85; Al 0.91 1.66 14.87; Sc 0.85 4.90 15.08; N -2.66 4.90 15.35; N 2.67 1.84 15.49; N -0.16 3.05 15.49; Al 2.90 1.67 17.33; Al -0.07 3.29 17.33; N 0.80 4.89 17.40; Sc 2.81 4.85 17.54; N 1.07 1.83 17.94; N -1.78 3.10 18.08; N 1.05 1.71 19.29; Pt -1.78 3.27 20.20; Pt -0.42 0.80 20.34; Pt 2.51 0.82 20.36; Pt 1.03 3.38 20.40; Pt 3.88 0.07 22.60; Pt 2.48 2.51 22.63; Pt -0.37 2.52 22.63; Pt 1.05 0.02 22.63"}}, "run_times": ["r²SCAN+rVV10 relaxation of the film's bulk crystal in VASP (12 atoms): 1,844 s on 32 vCPUs (AMD EPYC).", "r²SCAN+rVV10, PBEsol, LDA, RPBE, TASK band edges of the film's bulk crystal in VASP (12 atoms): 82 s on 32 vCPUs (Intel Xeon).", "HSE06 band edges of the film's bulk crystal in VASP (12 atoms): 927 s on 32 vCPUs (AMD EPYC).", "r²SCAN+rVV10 Berry phases and PBEsol optical permittivity of the film's bulk crystal in VASP (12 atoms): 672 s on 32 vCPUs (AMD EPYC).", "r²SCAN+rVV10 relaxation of an electrode's bulk crystal in VASP (4 atoms): 309 s on 16 vCPUs (AMD EPYC).", "r²SCAN+rVV10 relaxation and single points of a molecule in VASP (2 atoms): 178 s on 16 vCPUs (AMD EPYC).", "search for an interface's structure with the learned potential PET-MAD, 4 runs (44 to 45 atoms): 204 to 263 s each on 32 vCPUs (AMD EPYC, Intel Xeon).", "first relaxation of a capacitor with the learned potential PET-MAD, 16 runs (56 to 69 atoms): 12 to 23 s each on 8 vCPUs (AMD EPYC, Intel Xeon).", "r²SCAN+rVV10 relaxation of a capacitor in VASP, with steps from PET-MAD, 16 runs (56 to 69 atoms): 666 to 1,053 s each on 32 vCPUs (AMD EPYC, Intel Xeon).", "r²SCAN+rVV10 single point of a capacitor in VASP, with Bader charges by critic2, 3 runs (68 to 69 atoms): 287 to 522 s each on 32 vCPUs (AMD EPYC).", "PBEsol, LDA, RPBE single points of a capacitor in VASP, 3 runs (68 to 69 atoms): 323 to 465 s each on 32 vCPUs (AMD EPYC).", "PBEsol single point of a capacitor in VASP, 3 runs (68 to 69 atoms): 419 to 540 s each on 32 vCPUs (AMD EPYC, Intel Xeon).", "r²SCAN+rVV10 single point of a capacitor with spin in VASP, 3 runs (68 to 69 atoms): 1,112 to 1,369 s each on 32 vCPUs (AMD EPYC).", "TASK single point of a capacitor in VASP, 3 runs (68 to 69 atoms): 407 to 459 s each on 32 vCPUs (AMD EPYC, Intel Xeon).", "r²SCAN+rVV10 band edges and Berry phase of a crystal that repeats the film's middle in VASP, 3 runs (12 atoms): 95 to 129 s each on 32 vCPUs (AMD EPYC, Intel Xeon)."]}